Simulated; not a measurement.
{"material": "amorphous SiO₂/largely crystalline HfO₂ with an oxide layer of 75% Ta and 25% Ba", "family": "dipole layers between amorphous silica and largely crystalline hafnia", "design": {"dopant": "Ta", "codopant": "Ba", "share": 25}, "added_cations_1e14_per_cm2": {"Ba": 1.81, "Ta": 5.44}, "method": "Learned potentials made this structure. NEP89 quenched the two films, and PET-MAD relaxed them, and then, with every mass set to 25 u, melted the middle of the stack at 5000 K, held it at 3200 K for 4.5 ps, cooled it to 1400 K in 9 ps and then to 100 K, and relaxed it. r²SCAN at 500 eV (PAW, Γ point, dipole correction) then relaxed it for up to 12 steps, towards 0.12 eV/Å. Atoms tagged 0 stayed where the potentials put them, and those tagged 2 moved as one body. The undoped stacks' and crystalline oxides' values were calculated beforehand in the DFT code, with the same PAW files. A threshold shift is the vacuum step of a blank, which is the same stack with a layer of HfO₂, less this stack's.", "check_against_measurements": "This method missed its check: for six elements, differences between mean shifts were 0.32 V off, where 0.25 was allowed and predicting no change gives 0.44. That supports a large change's direction, and not its size. The other quantities are unchecked. No measured shift was compared for Ba.", "limits": "There is no silicon channel, gate metal or fixed charge, and the layer was put at the interface by hand. The potentials have no explicit long-range electrostatics. PET-MAD's energies favour large dipoles more than r²SCAN's do, so it probably exaggerates differences between layers. The slab's free faces can set its gap. The melt's height is fixed by an assumed volume for each oxide, which the added thickness mostly repeats.", "note": "This is one small glass. Its step scatters from glass to glass by 0.6 to 1.2 V, depending on the layer, so only the mean of many is a prediction. A state's shares are as the DFT code divides it among the atoms, and another division would give other shares.", "zero_of_the_shifts": "The blank only adds HfO₂ to HfO₂, which should shift nothing, yet its vacuum step lies 0.26 ± 0.05 V from that of the stack with no layer, for an unknown cause. So the zero of these shifts is unsure by about that much, and those from the blank were mostly more negative than the measured ones.", "threshold_shift_of_all_cells_V": {"mean": -0.51, "standard_error": 0.082, "cells": 127, "mean_from_the_stack_with_no_layer": -0.246}, "r2SCAN": {"vacuum_step_hafnia_less_silica_eV": -1.802, "slab_gap_eV": 3.583, "highest_filled_state_shares": {"O": 0.94, "Si": 0.04, "Hf": 0.0, "Ta": 0.0, "Ba": 0.01}, "lowest_empty_state_shares": {"O": 0.36, "Si": 0.0, "Hf": 0.11, "Ta": 0.53, "Ba": 0.0}, "threshold_shift_V": 0.804, "largest_force_left_eV_per_angstrom": 0.039, "dopants": {"Ba": {"effective_coordination_number": 4.66, "oxygen_bond_angstrom": 2.706, "share_of_its_oxygens_on_Si": 0.36, "share_of_its_oxygens_on_Hf": 0.18}, "Ta": {"effective_coordination_number": 5.09, "oxygen_bond_angstrom": 1.951, "share_of_its_oxygens_on_Si": 0.04, "share_of_its_oxygens_on_Hf": 0.6}}, "Si_O_Si_bridges": 47, "oxygens_on_one_Si": 2, "O_O_bonds": 0}, "structure_from_the_learned_potentials": {"cell_angstrom": [10.5, 10.5, 30.0], "elements": "O O Si Si Si Si O Si O O O Si O O O O O O O O Si Si Si Si O O O O O O O Si O O O O O O Si O Si O O O Si Si Si Si O O Si Si Si O O O Si O O O O O O Si Si Si O O O O O O Hf O O O Hf O Hf O O Hf Hf O Hf O O O O Hf O Hf Hf O O O O O O O O O O O O O O O O Hf O O Hf Hf O Hf O O O O Hf Hf Hf O Hf Hf Hf Hf O O O O O O Hf O O O O Hf Hf O O Hf Ta O O O O Ta Ba O Ta O O O Ta O O Ta O O O O Ta O O O Ba", "tags": "0100001111100111010100100100001000100110110110111110111110110001001100001121112222212221222111221122212121111112122221121212122112112221121121211111111111111111111111111", "positions_angstrom": [[1.488, 1.186, 7.042], [3.641, 1.486, 9.942], [5.208, 3.607, 6.386], [2.001, 6.512, 8.607], [0.108, 1.765, 7.737], [2.524, 10.424, 6.816], [0.281, 3.659, 11.195], [8.056, 0.994, 12.137], [3.444, 3.245, 11.86], [4.063, 0.563, 12.346], [6.972, 2.19, 12.017], [10.142, 4.735, 8.037], [2.964, 9.984, 8.335], [9.789, 8.737, 10.285], [4.776, 9.625, 10.298], [7.741, 8.664, 15.257], [0.076, 7.246, 5.243], [8.919, 8.236, 12.66], [6.92, 10.474, 6.255], [6.094, 9.177, 12.574], [5.449, 0.636, 6.589], [6.545, 5.991, 6.528], [4.15, 4.698, 11.648], [3.738, 6.014, 6.251], [5.057, 3.62, 8.003], [6.669, 3.838, 9.988], [7.717, 6.801, 5.772], [5.443, 2.107, 5.91], [2.614, 6.814, 5.419], [1.752, 9.341, 5.885], [2.292, 7.165, 10.054], [5.653, 4.68, 9.066], [9.348, 0.839, 7.228], [1.266, 7.563, 7.611], [7.342, 7.945, 10.673], [9.539, 5.99, 7.216], [3.376, 6.123, 7.836], [3.544, 8.428, 12.2], [9.569, 4.699, 10.887], [9.103, 8.836, 6.358], [4.653, 9.579, 11.928], [0.18, 1.702, 9.379], [10.342, 3.314, 7.256], [9.593, 1.473, 11.91], [6.88, 3.744, 11.584], [9.23, 7.217, 6.172], [3.226, 1.69, 11.496], [7.227, 7.95, 12.336], [4.466, 5.131, 10.095], [9.186, 4.489, 9.323], [0.292, 2.046, 10.981], [4.172, 0.146, 9.214], [2.525, 7.297, 11.663], [8.327, 4.404, 11.88], [10.004, 6.216, 11.13], [1.067, 7.869, 12.235], [10.066, 7.758, 11.571], [7.96, 9.428, 8.452], [1.632, 1.401, 11.624], [7.828, 10.492, 10.88], [6.523, 4.466, 5.96], [3.907, 4.44, 5.824], [3.986, 0.092, 6.069], [8.212, 9.173, 10.017], [1.427, 7.761, 5.994], [8.323, 10.082, 7.026], [5.624, 4.461, 12.309], [3.132, 5.862, 12.186], [5.176, 6.732, 6.061], [1.083, 5.178, 8.647], [6.45, 5.825, 8.179], [5.37, 0.556, 8.208], [4.136, 10.412, 16.756], [3.219, 3.731, 17.42], [7.57, 4.267, 22.935], [4.077, 9.172, 19.336], [6.074, 9.614, 19.222], [9.175, 5.616, 21.062], [7.571, 8.048, 24.314], [0.575, 6.801, 22.732], [4.07, 4.272, 22.944], [5.821, 5.383, 23.218], [4.069, 8.051, 24.32], [5.411, 1.201, 18.591], [5.821, 0.139, 23.226], [0.571, 4.272, 22.944], [9.32, 1.502, 24.706], [0.332, 6.664, 15.089], [2.32, 1.507, 24.714], [4.07, 2.803, 24.338], [5.821, 1.504, 24.704], [9.331, 9.485, 19.546], [7.574, 6.964, 20.633], [3.72, 3.363, 19.93], [2.321, 9.199, 24.751], [2.32, 3.951, 24.757], [5.02, 10.088, 14.947], [7.336, 3.175, 19.337], [9.317, 3.947, 24.756], [0.573, 9.526, 22.934], [4.063, 1.554, 22.751], [5.938, 3.789, 17.535], [2.319, 6.756, 24.697], [3.325, 1.708, 15.906], [7.569, 1.549, 22.749], [7.812, 0.553, 19.067], [5.77, 2.773, 21.047], [5.891, 5.613, 21.146], [1.215, 2.826, 18.935], [5.588, 4.301, 19.662], [7.715, 8.382, 19.037], [4.059, 6.802, 22.734], [7.575, 1.78, 20.75], [0.572, 8.049, 24.319], [5.823, 9.195, 24.746], [2.321, 0.145, 23.232], [7.571, 9.522, 22.928], [0.27, 8.204, 18.873], [5.854, 8.101, 20.709], [4.069, 9.526, 22.934], [2.054, 9.449, 18.851], [0.57, 2.802, 24.338], [4.208, 1.482, 20.396], [9.322, 6.752, 24.686], [0.528, 1.646, 20.544], [9.32, 5.383, 23.218], [2.32, 5.389, 23.223], [4.002, 7.261, 20.624], [5.921, 0.292, 21.024], [5.824, 3.949, 24.757], [9.438, 2.934, 20.432], [2.365, 0.709, 21.016], [5.819, 6.755, 24.684], [0.572, 1.554, 22.751], [7.57, 2.8, 24.334], [2.272, 5.657, 21.009], [9.322, 0.417, 21.128], [9.319, 9.192, 24.744], [0.32, 5.186, 19.364], [0.464, 6.872, 20.587], [9.322, 0.139, 23.227], [2.156, 8.15, 20.54], [7.569, 6.795, 22.73], [2.367, 4.7, 19.087], [0.54, 5.49, 16.435], [8.106, 0.612, 16.514], [0.415, 0.234, 19.152], [6.054, 1.831, 15.971], [9.333, 8.155, 21.027], [7.236, 1.942, 17.579], [10.423, 9.222, 14.92], [5.919, 9.546, 17.198], [1.724, 2.11, 17.091], [6.808, 6.716, 13.181], [7.888, 0.428, 13.652], [2.656, 9.128, 16.974], [6.89, 10.26, 15.217], [7.489, 5.577, 19.097], [1.899, 6.033, 17.56], [9.02, 4.4, 18.992], [0.712, 0.81, 16.414], [0.939, 3.651, 16.108], [4.79, 4.557, 15.056], [9.357, 5.461, 17.287], [4.622, 3.257, 16.234], [8.814, 3.027, 17.549], [2.876, 0.868, 18.335], [4.18, 5.873, 19.179], [6.878, 6.222, 15.554]]}, "structure_after_r2SCAN": {"cell_angstrom": [10.5, 10.5, 30.0], "elements": "O O Si Si Si Si O Si O O O Si O O O O O O O O Si Si Si Si O O O O O O O Si O O O O O O Si O Si O O O Si Si Si Si O O Si Si Si O O O Si O O O O O O Si Si Si O O O O O O Hf O O O Hf O Hf O O Hf Hf O Hf O O O O Hf O Hf Hf O O O O O O O O O O O O O O O O Hf O O Hf Hf O Hf O O O O Hf Hf Hf O Hf Hf Hf Hf O O O O O O Hf O O O O Hf Hf O O Hf Ta O O O O Ta Ba O Ta O O O Ta O O Ta O O O O Ta O O O Ba", "tags": "0100001111100111010100100100001000100110110110111110111110110001001100001121112222212221222111221122212121111112122221121212122112112221121121211111111111111111111111111", "positions_angstrom": [[1.488, 1.186, 7.042], [3.645, 1.499, 9.919], [5.208, 3.607, 6.386], [2.001, 6.512, 8.607], [0.108, 1.765, 7.737], [2.524, 10.424, 6.816], [0.279, 3.644, 11.192], [8.061, 0.977, 12.095], [3.422, 3.253, 11.838], [4.06, 0.576, 12.314], [6.975, 2.167, 11.982], [10.142, 4.735, 8.037], [2.964, 9.984, 8.335], [9.797, 8.711, 10.268], [4.762, 9.617, 10.293], [7.561, 8.689, 15.256], [0.076, 7.246, 5.243], [8.893, 8.221, 12.62], [6.92, 10.474, 6.255], [6.106, 9.162, 12.522], [5.449, 0.636, 6.589], [6.545, 5.991, 6.528], [4.15, 4.698, 11.648], [3.738, 6.014, 6.251], [5.057, 3.62, 8.003], [6.676, 3.828, 9.97], [7.717, 6.801, 5.772], [5.443, 2.107, 5.91], [2.614, 6.814, 5.419], [1.752, 9.341, 5.885], [2.298, 7.162, 10.052], [5.653, 4.68, 9.066], [9.348, 0.839, 7.228], [1.266, 7.563, 7.611], [7.341, 7.919, 10.616], [9.539, 5.99, 7.216], [3.376, 6.123, 7.836], [3.545, 8.428, 12.198], [9.569, 4.682, 10.885], [9.103, 8.836, 6.358], [4.647, 9.584, 11.92], [0.174, 1.694, 9.373], [10.342, 3.314, 7.256], [9.601, 1.444, 11.892], [6.881, 3.723, 11.562], [9.23, 7.217, 6.172], [3.222, 1.699, 11.466], [7.216, 7.927, 12.267], [4.477, 5.138, 10.102], [9.183, 4.494, 9.322], [0.294, 2.034, 10.969], [4.172, 0.146, 9.214], [2.526, 7.299, 11.658], [8.327, 4.377, 11.874], [10.013, 6.194, 11.144], [1.065, 7.877, 12.212], [10.068, 7.739, 11.556], [7.96, 9.428, 8.452], [1.635, 1.389, 11.601], [7.834, 10.471, 10.852], [6.523, 4.466, 5.96], [3.907, 4.44, 5.824], [3.986, 0.092, 6.069], [8.224, 9.152, 9.998], [1.427, 7.761, 5.994], [8.323, 10.082, 7.026], [5.623, 4.42, 12.298], [3.132, 5.866, 12.186], [5.176, 6.732, 6.061], [1.083, 5.178, 8.647], [6.45, 5.825, 8.179], [5.37, 0.556, 8.208], [3.833, 10.459, 16.304], [3.059, 3.811, 17.216], [7.422, 4.44, 22.716], [3.901, 9.174, 19.064], [5.85, 9.802, 19.039], [8.992, 5.764, 20.809], [7.423, 8.221, 24.094], [0.428, 6.974, 22.513], [3.923, 4.446, 22.725], [5.673, 5.556, 22.999], [3.921, 8.224, 24.1], [5.342, 1.499, 18.578], [5.673, 0.312, 23.007], [0.423, 4.445, 22.725], [9.172, 1.675, 24.487], [0.159, 6.729, 14.846], [2.172, 1.68, 24.494], [3.922, 2.976, 24.118], [5.673, 1.677, 24.485], [9.167, 9.639, 19.316], [7.388, 7.15, 20.408], [3.58, 3.557, 19.738], [2.173, 9.372, 24.531], [2.172, 4.124, 24.538], [4.888, 10.091, 14.65], [7.186, 3.384, 19.163], [9.169, 4.12, 24.536], [0.425, 9.699, 22.715], [3.915, 1.727, 22.532], [5.774, 3.92, 17.305], [2.171, 6.93, 24.478], [3.114, 1.83, 15.597], [7.421, 1.722, 22.53], [7.673, 0.718, 18.87], [5.65, 3.008, 20.92], [5.716, 5.806, 20.918], [1.103, 2.915, 18.709], [5.438, 4.478, 19.445], [7.497, 8.59, 18.825], [3.911, 6.975, 22.514], [7.432, 1.955, 20.531], [0.424, 8.222, 24.099], [5.675, 9.368, 24.526], [2.173, 0.318, 23.012], [7.423, 9.695, 22.708], [0.076, 8.32, 18.61], [5.681, 8.294, 20.532], [3.921, 9.699, 22.715], [1.896, 9.527, 18.549], [0.422, 2.975, 24.119], [4.104, 1.74, 20.314], [9.174, 6.925, 24.467], [0.391, 1.772, 20.32], [9.173, 5.556, 22.999], [2.172, 5.562, 23.003], [3.84, 7.405, 20.383], [5.76, 0.458, 20.851], [5.676, 4.122, 24.537], [9.303, 3.068, 20.185], [2.241, 0.917, 20.81], [5.671, 6.928, 24.465], [0.424, 1.727, 22.532], [7.422, 2.973, 24.115], [2.133, 5.82, 20.778], [9.176, 0.568, 20.909], [9.171, 9.365, 24.524], [0.186, 5.302, 19.158], [0.308, 7.024, 20.346], [9.174, 0.312, 23.008], [1.968, 8.294, 20.297], [7.421, 6.969, 22.511], [2.221, 4.842, 18.848], [0.38, 5.573, 16.194], [7.899, 0.734, 16.358], [0.305, 0.331, 18.964], [5.825, 1.909, 15.8], [9.17, 8.302, 20.782], [7.025, 2.09, 17.414], [10.269, 9.31, 14.813], [5.632, 9.858, 17.016], [1.554, 2.216, 16.864], [6.792, 6.68, 13.084], [7.883, 0.392, 13.601], [2.402, 9.152, 16.636], [6.745, 10.287, 15.104], [7.314, 5.773, 18.859], [1.738, 6.141, 17.307], [8.848, 4.574, 18.795], [0.513, 0.916, 16.239], [0.772, 3.739, 15.87], [4.613, 4.657, 14.836], [9.214, 5.593, 17.089], [4.442, 3.349, 16.003], [8.61, 3.174, 17.356], [2.762, 0.888, 17.976], [4.026, 6.026, 18.927], [6.783, 6.188, 15.45]]}, "run_times": ["melt and quench of 2 cells with the learned potential PET-MAD, 64 runs (169 atoms): 2,035 to 5,130 s each on 4 vCPUs (AMD EPYC, Intel Xeon).", "r²SCAN relaxation, 128 runs (169 atoms): 124 to 1,449 s each on 16 vCPUs (AMD EPYC, Intel Xeon).", "HSE06 single point, 4 runs (169 atoms): 440 to 736 s each on 16 vCPUs (AMD EPYC, Intel Xeon)."]}